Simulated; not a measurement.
{"formula": "C12H19NOZn", "space_group": "P-1", "property": "refractive index and optical absorption", "method": {"name": "r²SCAN+rVV10 by independent particles, moved to HSE06's gap, without excitons, local fields, phonons or spin–orbit coupling", "program": "dft", "known_error": "In our tests on three crystals of molecules or rare-gas atoms the refractive index was 6 to 9% too high, partly because their relaxed cells are denser than the measured ones."}, "notes": ["Local fields, which are strong in a molecule or a molecular ion, would lower the index most along its bonds, and can halve the birefringence, though they hardly changed a carbonate's.", "The onsets rest on HSE06's gap, which is too narrow in such crystals, and leave out excitons, which lower a real edge and so take back much of that error, or reverse it. In our two tests, that gap lay 0.3 and 0.4 eV above the measured edge of absorption.", "Coordinates of k are in the reciprocal axes of the conventional cell.", "The remaining notes are on the crystal's structure and ground state.", "In a crystal of molecules, the gap in r²SCAN+rVV10 was typically 35 to 45% narrower than by G₀W₀ in our tests."], "structure": {"cell": {"a": 8.887, "b": 8.949, "c": 9.297, "alpha": 96.12, "beta": 114.89, "gamma": 114.07}, "sites": [["N", "2i", 0.1796, 0.4323, 0.2183], ["H", "2i", 0.0086, 0.2752, 0.7471], ["H", "2i", 0.0647, 0.1524, 0.3131], ["H", "2i", 0.1127, 0.788, 0.7492], ["H", "2i", 0.1303, 0.9288, 0.1218], ["H", "2i", 0.1352, 0.0049, 0.4293], ["H", "2i", 0.1543, 0.9761, 0.883], ["H", "2i", 0.1694, 0.2489, 0.6221], ["H", "2i", 0.1752, 0.5381, 0.6559], ["H", "2i", 0.19, 0.6915, 0.5546], ["H", "2i", 0.2547, 0.5839, 0.9254], ["H", "2i", 0.2938, 0.9636, 0.5894], ["H", "2i", 0.299, 0.1925, 0.79], ["H", "2i", 0.3414, 0.0213, 0.4302], ["H", "2i", 0.3409, 0.7672, 0.3352], ["H", "2i", 0.3965, 0.4105, 0.7931], ["H", "2i", 0.4048, 0.8113, 0.1819], ["H", "2i", 0.4268, 0.8451, 0.8711], ["H", "2i", 0.4512, 0.1263, 0.2409], ["H", "2i", 0.4625, 0.2783, 0.136], ["Zn", "2i", 0.3347, 0.52, 0.4847], ["C", "2i", 0.0197, 0.7946, 0.0477], ["C", "2i", 0.042, 0.2667, 0.1221], ["C", "2i", 0.0463, 0.8443, 0.7957], ["C", "2i", 0.0579, 0.3189, 0.88], ["C", "2i", 0.1946, 0.4906, 0.9786], ["C", "2i", 0.2523, 0.5442, 0.148], ["C", "2i", 0.2719, 0.6344, 0.6264], ["C", "2i", 0.2859, 0.0448, 0.5098], ["C", "2i", 0.3124, 0.2747, 0.7121], ["C", "2i", 0.3936, 0.7281, 0.2592], ["C", "2i", 0.4035, 0.2377, 0.6163], ["C", "2i", 0.4537, 0.7753, 0.7882], ["O", "2i", 0.4152, 0.3414, 0.5132]], "relaxed_in": "r²SCAN+rVV10", "starting_structure": "a measured one from the Crystallography Open Database"}, "values": {"refractive_index_at_long_wavelengths": 1.68, "electronic_permittivity": 2.84, "refractive_index_at_589_nm": 1.72, "refractive_index_at_589_nm_by_polarisation": {"at 25° from a": 1.59, "at 36° from c": 1.77, "at 54° from c": 1.78}, "birefringence_at_long_wavelengths": 0.173, "birefringence_at_589_nm": 0.195, "abbe_number": 30, "onset_of_direct_absorption_at_1_per_μm_eV": 3.61, "onset_above_band_gap_eV": 0.08, "onset_of_direct_absorption_at_10_per_μm_eV": 4.44, "direct_absorption_at_589_nm_per_μm": 0, "efficiency_of_an_ideal_solar_cell_0.5_μm_thick_by_direct_absorption_percent": 0.5}, "ground_state": {"method": "r²SCAN+rVV10", "program": "dft", "energy_above_hull_meV_per_atom": 121, "magnetic_order": "none"}, "notes_on_the_results": {"notes": ["Every transition is moved up by 0.99 eV, which makes the least direct gap 3.58 eV, as in HSE06. The band gap in HSE06 is 3.53 eV, and without phonons nothing is absorbed between the two.", "The transition across r²SCAN+rVV10's least direct gap, at a point near k = (0.37, 0.04, −0.27), is weak: its Kane energy 2|p|²/m is 0.03 eV, as a mean over polarisations. The first transition at that point whose mean Kane energy is 1 eV or more lies 2.75 eV higher.", "Some polarisation reaches 1 per μm at 3.58 eV, and at 4.77 eV all of them do, a spread of 1.19 eV. The first polarisation lies nearly perpendicular to the ab plane and the last at 32° from a, 86° apart. In between, the strongest absorption falls back to 0.38 per μm, at 3.81 eV.", "Up to 11 eV, the mean ε₂, smoothed by 0.1 eV, has peaks of 0.63 at 4.7 eV, 2.4 at 5.6 eV, 3.3 at 6.4 eV and 2.2 at 7.2 eV.", "The remaining notes are on the crystal's structure and ground state.", "Its volume ends 7% smaller than in the measured structure from which it began. The calculation leaves out thermal and zero-point expansion.", "The crystal's relaxation began in space group P1 with 68 atoms in the primitive cell, and ended within 0.03 Å of the higher symmetry of space group P-1."]}, "run_times": {"this_property": ["HSE06 single point with band energies (68 atoms, 3×3×3 k-mesh, bands at 8 k-points): 2.0 min on 32 vCPUs (Intel Xeon).", "r²SCAN+rVV10 single point with independent-particle optics (68 atoms, 36 k-points, 240 bands, k·p interpolation between the k-points): 2.6 min on 16 vCPUs (Intel Xeon).", "r²SCAN+rVV10 single point with independent-particle optics (68 atoms, 36 k-points, 1 k-point for the optics, 91 empty bands): 1.8 min on 16 vCPUs (Intel Xeon).", "Together these used 2.2 vCPU-hours."]}}